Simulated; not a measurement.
{"formula": "Y4Fe3Ga16", "space_group": "P4/mmm", "property": "magnetic moments under pressure", "method": {"name": "r²SCAN, from cells of slightly less and more volume with the shape and atoms relaxed, at 0 K", "program": "dft", "known_error": "In our tests of r²SCAN on three strongly magnetic metals, the net moment's fall with pressure was within 12% of the measured one in two of them, but three times too small in YFe₂, and in 29 crystals whose d ln m/d ln V was 1 or more, another meta-GGA found no magnetic order in half, and typically differed by a factor of two in the rest."}, "notes": ["The remaining notes are on the crystal's structure and ground state.", "r²SCAN puts the magnetic metals Cr, Fe and Co too low in energy beside many of their compounds, so one that has been made can seem unstable, most of all where that element is among its competing phases.", "r²SCAN can give a metal moments that are too large, or that the real one lacks, and can choose the wrong order."], "caution": "The crystal's structure or ground state is in some doubt; see the notes after the results.", "structure": {"cell": {"a": 6.025, "c": 11.132}, "sites": [["Y", "4i", 0, 0.5, 0.1918], ["Fe", "1a", 0, 0, 0], ["Fe", "2e", 0, 0.5, 0.5], ["Ga", "2g", 0, 0, 0.2208], ["Ga", "2h", 0.5, 0.5, 0.1953], ["Ga", "4j", 0.2841, 0.2841, 0], ["Ga", "8r", 0.2487, 0.2487, 0.3838]], "relaxed_in": "r²SCAN", "starting_structure": "a calculated one from the Alexandria database"}, "values": {"log_moment_slope_with_log_volume": 1.45, "hydrostatic_bulk_modulus_GPa": 84.9}, "ground_state": {"method": "r²SCAN", "program": "dft", "energy_above_hull_meV_per_atom": 10, "magnetic_order": "antiferromagnetic"}, "notes_on_the_results": {"notes": ["With 2% less and more volume (steps of 0.02 in ln V), and the shape and atoms relaxed, in the same magnetic order, the pressure changes by +1.78 and −1.61 GPa, which is a bulk modulus of 84.9 GPa. Each 1% of volume changes a by 0.34% and c by 0.32%.", "The integral of the spin density's size, which is 0.36 μB per atom, changes by −2.92% when squeezed and by +2.88% when stretched, so d ln m/d ln V is 1.45.", "The remaining notes are on the crystal's structure and ground state.", "In its magnetic order, a distortion shifts atoms by up to 0.01 Å, which is averaged out in the structure that is given."]}, "run_times": {"this_property": ["r²SCAN relaxation in a fixed cell, 5 runs (46 atoms, 128 k-points, spin-polarised): from 1.8 min to 5.5 min (both of those: 3 steps) on 16 vCPUs, summing to 19 min."]}}